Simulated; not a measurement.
{"formula": "Li2AgI3", "space_group": "Cc", "property": "band gap", "method": {"name": "HSE06, without phonons or spin–orbit coupling, but for the values that name the coupling", "program": "dft"}, "notes": ["The change that spin–orbit coupling makes to the gap is from HSE06 made self-consistent with it."], "values": {"band_gap_eV": 4.13, "gap_type": "direct", "valence_top_at": "Γ", "conduction_bottom_at": "Γ", "least_direct_gap_eV": 4.13, "band_gap_with_spin_orbit_eV": 3.86, "least_direct_gap_with_spin_orbit_eV": 3.86}, "structure": {"cell": {"a": 7.826, "b": 13.567, "c": 7.848, "beta": 109.5}, "sites": [["Li", "4a", 0, 0.0825, 0], ["Li", "4a", 0.0029, 0.2489, 0.5003], ["Ag", "4a", 0.0027, 0.4144, 0.0022], ["I", "4a", 0.3715, 0.0874, 0.1191], ["I", "4a", 0.374, 0.2557, 0.6299], ["I", "4a", 0.3864, 0.4165, 0.1298]], "relaxed_in": "r²SCAN+rVV10", "starting_structure": "a calculated one from the Alexandria database"}, "ground_state": {"method": "r²SCAN+rVV10", "program": "dft", "energy_above_hull_meV_per_atom": 10, "band_gap_eV": 3.46, "band_gap_with_spin_orbit_eV": 3.25, "magnetic_order": "none"}, "notes_on_the_results": {"on_the_method": {"known_error": "In our tests on ten ionic halides to which it gave 4 to 6 eV, HSE06 was 1.1 to 2.6 eV narrower than the measured band gap."}}, "run_times": {"this_property": ["HSE06 single point with band energies (12 atoms, 18 k-points, bands at 5 k-points): 33 s on 16 vCPUs (Intel Xeon).", "HSE06 single point (12 atoms, 12 k-points): 16 s on 16 vCPUs (Intel Xeon).", "HSE06+SOC single point (12 atoms, 12 k-points): 86 s on 16 vCPUs (Intel Xeon).", "Together these used 36 vCPU-minutes."]}}